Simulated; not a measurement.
{"formula": "YPd9Al2", "space_group": "P4/mmm", "property": "electric field gradients and quadrupole couplings", "method": {"name": "r²SCAN", "program": "our DFT code", "known_error": "In our tests on 74 crystals, 83 quadrupole couplings of various elements lay typically 10% from the measured ones, and within 25% four times in five, though small ones can be far off."}, "notes": ["The gradients are for atoms at rest. Vzz is the tensor's principal value of largest size. A coupling is the size of eQVzz/h, for the isotope's tabulated quadrupole moment Q (Stone, IAEA, INDC(NDS)-0833, 2021). A site's number counts its element's sites in the structure's order."], "caution": "Some of these results are doubtful; see the notes after them.", "values": {"sites": {"Y": {"Vzz_1e21_V_per_m2": -0.31, "asymmetry": 0.0}, "Pd1": {"Vzz_1e21_V_per_m2": -13.8, "asymmetry": 0.0, "isotope": "105Pd", "quadrupole_coupling_size_MHz": 220, "highest_NQR_line_MHz": 65.9}, "Pd2": {"Vzz_1e21_V_per_m2": -4.5, "asymmetry": 0.12, "isotope": "105Pd", "quadrupole_coupling_size_MHz": 71.8, "highest_NQR_line_MHz": 21.5}, "Pd3": {"Vzz_1e21_V_per_m2": -2.57, "asymmetry": 0.0, "isotope": "105Pd", "quadrupole_coupling_size_MHz": 41.0, "highest_NQR_line_MHz": 12.3}, "Pd4": {"Vzz_1e21_V_per_m2": -7.19, "asymmetry": 0.31, "isotope": "105Pd", "quadrupole_coupling_size_MHz": 115, "highest_NQR_line_MHz": 33.8}, "Al": {"Vzz_1e21_V_per_m2": -0.22, "asymmetry": 0.0, "Vzz_axis": "along c", "isotope": "27Al", "quadrupole_coupling_size_MHz": 0.795, "highest_NQR_line_MHz": 0.238}}}, "structure": {"cell": {"a": 3.998, "c": 11.572}, "sites": [["Y", "1a", 0, 0, 0], ["Pd", "1c", 0.5, 0.5, 0], ["Pd", "2e", 0, 0.5, 0.5], ["Pd", "2h", 0.5, 0.5, 0.3402], ["Pd", "4i", 0, 0.5, 0.1837], ["Al", "2g", 0, 0, 0.342]], "relaxed_in": "r²SCAN", "starting_structure": "a calculated one from the Alexandria database"}, "ground_state": {"method": "r²SCAN", "program": "our DFT code", "energy_above_hull_meV_per_atom": 42, "magnetic_order": "none"}, "notes_on_the_results": {"notes": ["By Löwdin's projections, Al's p orbital along the axis of Vzz holds 0.68 electrons, and the two across it 0.67 each on average. These counts move charge from anions to cations, so they compare only between sites with like neighbours, and to about 0.03 electron. In our tests an imbalance of under 0.2 electron followed the gradient poorly.", "The gradient at Pd1, Pd2, Pd3 and Pd4 is what is left of large parts that cancel. In our repeats of gradients over 0.3 × 10²¹ V/m² that passed our other checks, our DFT code's and VASP's sizes differed by over a quarter at 3 of 36 sites of Pd and 12 of 55 of Pt.", "At Y, Pd1, Pd2, Pd3 and Pd4, a coarser mesh of k-points may change the gradient by up to a quarter, or by 0.04 × 10²¹ V/m² where it is small."]}, "run_times": {"this_property": ["Our DFT code, r²SCAN single point with electric field gradients (12 atoms, 968 k-points): 12 s on 16 vCPUs (Intel Xeon).", "Our DFT code, r²SCAN single point with electric field gradients (12 atoms, 486 k-points): 42 s on 4 vCPUs (Intel Xeon).", "Our DFT code, r²SCAN single point (12 atoms, 486 k-points): 62 s on 4 vCPUs (Intel Xeon).", "Together these used 10 vCPU-minutes."]}}